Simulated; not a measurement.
{"formula": "C12H11N3O3", "space_group": "P-1", "property": "relaxed structure and formation energy", "method": {"name": "r²SCAN+rVV10", "program": "dft", "known_error": "On molecular and organic crystals with hydrogen in our tests, none with a Hubbard U, it put 14 formation energies 0.1 eV per atom below their measured enthalpies, and made volumes 5% too small, on average. Its competing phases and elements may have used any of our builds. Put on one zero, their energies agreed within 0.13 meV per atom in nine of ten, but about one magnetic run in fifty ended in another state."}, "notes": ["The hull is built from a list of measured and predicted phases of these elements, in the same method. Most of those were relaxed by a learned potential and then loosely by DFT, which in a few left the potential's cell as it was.", "The formation energy leaves out zero-point energy, which matters with so much hydrogen, and in our tests those of compounds rich in N–H bonds lay 0.06 to 0.19 eV per atom below their measured enthalpies.", "The cohesive energy is relative to free atoms, and not to free molecules.", "An organic compound can lie far above the hull and still keep, since its bonds change only over high barriers.", "The groups are judged by their atoms' distances, and leave out bonds to metals.", "A label such as C1 counts that element's sites, in the structure's order.", "The formation energy is relative to graphite, H₂ molecules, O₂ molecules and N₂ molecules.", "Our list of phases has no other structure of this formula, so none was compared.", "In a crystal of molecules, the gap in r²SCAN+rVV10 was typically 35 to 45% narrower than by G₀W₀ in our tests."], "structure": {"cell": {"a": 8.097, "b": 8.431, "c": 8.766, "alpha": 96.59, "beta": 96.66, "gamma": 108.92}, "sites": [["C", "2i", 0.0113, 0.0312, 0.2817], ["C", "2i", 0.0155, 0.1917, 0.9321], ["C", "2i", 0.055, 0.6747, 0.4297], ["C", "2i", 0.0698, 0.456, 0.6965], ["C", "2i", 0.0943, 0.1018, 0.8379], ["C", "2i", 0.1663, 0.8488, 0.0937], ["C", "2i", 0.1943, 0.0712, 0.3063], ["C", "2i", 0.2456, 0.6998, 0.4585], ["C", "2i", 0.27, 0.9796, 0.213], ["C", "2i", 0.2804, 0.1446, 0.8613], ["C", "2i", 0.3231, 0.591, 0.3646], ["C", "2i", 0.3604, 0.5728, 0.8304], ["H", "2i", 0.0968, 0.2929, 0.0247], ["H", "2i", 0.2073, 0.9057, 0.6487], ["H", "2i", 0.227, 0.7788, 0.0213], ["H", "2i", 0.2752, 0.1713, 0.3997], ["H", "2i", 0.2999, 0.6019, 0.2417], ["H", "2i", 0.2592, 0.4576, 0.3738], ["H", "2i", 0.3184, 0.5474, 0.9415], ["H", "2i", 0.3729, 0.7028, 0.8173], ["H", "2i", 0.4119, 0.0097, 0.2344], ["H", "2i", 0.4647, 0.6325, 0.4071], ["H", "2i", 0.4852, 0.5522, 0.8238], ["O", "2i", 0.0294, 0.5549, 0.784], ["O", "2i", 0.236, 0.4546, 0.7047], ["O", "2i", 0.3426, 0.8132, 0.5646], ["N", "2i", 0.02, 0.2367, 0.4863], ["N", "2i", 0.0727, 0.8828, 0.6276], ["N", "2i", 0.4325, 0.1783, 0.8787]], "relaxed_in": "r²SCAN+rVV10", "before_relaxation": {"source": "a measured one from the Crystallography Open Database", "space_group": "P-1", "cell": {"a": 8.302, "b": 8.516, "c": 9.333, "alpha": 99.5, "beta": 97.06, "gamma": 108.21}, "sites": [["C", "2i", 0.0089, 0.0424, 0.2955], ["C", "2i", 0.0114, 0.1706, 0.9155], ["C", "2i", 0.0585, 0.6668, 0.4188], ["C", "2i", 0.0628, 0.4636, 0.7051], ["C", "2i", 0.0888, 0.0843, 0.8246], ["C", "2i", 0.1648, 0.869, 0.1152], ["C", "2i", 0.1865, 0.0816, 0.3258], ["C", "2i", 0.2442, 0.6935, 0.4462], ["C", "2i", 0.2605, 0.9922, 0.2334], ["C", "2i", 0.2711, 0.1245, 0.8525], ["C", "2i", 0.3223, 0.5904, 0.3515], ["C", "2i", 0.347, 0.584, 0.8324], ["H", "2i", 0.081, 0.26, 0.003], ["H", "2i", 0.184, 0.91, 0.64], ["H", "2i", 0.209, 0.813, 0.043], ["H", "2i", 0.247, 0.158, 0.405], ["H", "2i", 0.252, 0.552, 0.258], ["H", "2i", 0.267, 0.477, 0.361], ["H", "2i", 0.305, 0.564, 0.938], ["H", "2i", 0.347, 0.697, 0.837], ["H", "2i", 0.373, 0.019, 0.258], ["H", "2i", 0.442, 0.622, 0.389], ["H", "2i", 0.447, 0.582, 0.822], ["O", "2i", 0.0259, 0.5614, 0.7916], ["O", "2i", 0.2246, 0.4653, 0.7142], ["O", "2i", 0.3373, 0.8048, 0.5504], ["N", "2i", 0.0161, 0.2463, 0.499], ["N", "2i", 0.0741, 0.8727, 0.6139], ["N", "2i", 0.4168, 0.1555, 0.8745]]}}, "values": {"formation_energy_eV_per_atom": -0.152, "energy_above_hull_meV_per_atom": 288, "cohesive_energy_eV_per_atom": 5.02, "band_gap_eV": 2.17, "gap_is_direct": false, "least_direct_gap_eV": 2.2, "density_g_per_cm3": 1.47, "volume_Å3_per_atom": 9.57, "magnetic_order": "none", "covalent_groups_of_non_metals_per_formula_unit": {"C12H11N3O3": 1}, "dimensions_of_bonding": 0, "is_polar": false, "nearest_neighbours_Å": {"H–N": 1.03, "C–H": 1.08, "C–N": 1.16, "C–O": 1.22, "N–N": 1.3, "C–C": 1.38}, "neighbours": {"C1 and C3": "1 N at 1.32 to 1.39 Å and 2 C at 1.39 to 1.48 Å", "C2, C6, C7 and C9": "1 H at 1.08 Å and 2 C at 1.38 to 1.40 Å (C–C–C 120 to 121°)", "C4": "2 O at 1.22 and 1.34 Å (123° apart) and 1 C at 1.48 Å", "C5": "3 C (1 at 1.40, 1 at 1.41 and 1 at 1.42 Å)", "C8": "1 O at 1.24 Å and 2 C at 1.47 and 1.49 Å", "C10": "1 N at 1.16 Å and 1 C at 1.42 Å (N–C–C 179°)", "C11": "3 H at 1.09 Å and 1 C at 1.49 Å", "C12": "3 H at 1.09 Å and 1 O at 1.44 Å", "H1, H3, H4, H5, H6, H7, H8, H9, H10 and H11": "1 C at 1.08 to 1.09 Å", "H2": "1 N at 1.03 Å, facing 1 O at 1.72 Å (N–H···O 133°)", "O1 and O3": "1 C at 1.22 to 1.24 Å", "O2": "2 C at 1.34 and 1.44 Å (115° apart)", "N1": "1 N at 1.30 Å and 1 C at 1.32 Å (N–N–C 121°)", "N2": "1 H at 1.03 Å, 1 N at 1.30 Å and 1 C at 1.39 Å (N–N–C 120°)", "N3": "1 C at 1.16 Å"}, "lowest_mixture_of_other_formulas": [{"formula": "NH4CH2O2N", "space_group": "Ibam", "share_of_atoms": 0.379, "formation_energy_eV_per_atom": -0.731, "structure_is_from": "the Materials Project"}, {"formula": "C", "share_of_atoms": 0.379}, {"formula": "NH3·H2O", "space_group": "Pbca", "share_of_atoms": 0.241, "formation_energy_eV_per_atom": -0.675}], "energy_above_that_mixture_meV_per_atom": 288}, "measured": ["The calculation began from the structure of COD 7051490 (New Journal of Chemistry, 1999, doi:10.1039/a906111h)."], "notes_on_the_results": {"notes": ["DFT reaches this structure both by itself and after a learned potential has taken the relaxation's first steps. No distortion of lower symmetry was looked for, except any that an order of spins or orbitals brings, so the crystal may be unstable against one.", "Its volume ends 9% smaller and its cell's c ends 6% shorter than in the measured structure from which it began. The calculation leaves out thermal and zero-point expansion.", "The strongest bonds, judged by their lengths, form separate C₁₂H₁₁O₃N₃ groups, and the shortest contact between those is H–H at 2.36 Å. Between atoms other than H it is C–N at 3.04 Å.", "No moments survive from a start with parallel spins.", "The band gap is indirect, from the zone-boundary point k = (0.5, −0.5, 0) to the zone-boundary point k = (0, 0.5, 0). The least direct gap lies at the zone-boundary point k = (0.5, −0.5, 0). Here k is in the reciprocal axes of the conventional cell."]}, "run_times": {"relaxation_and_ground_state": ["The learned potential PET-MAD, first guess at the structure, which DFT may not use (58 atoms): 48 s on 4 vCPUs (AMD EPYC).", "r²SCAN+rVV10 single point, 2 runs (58 atoms, 18 k-points, spin-polarised): 7 s each on 16 vCPUs (AMD EPYC).", "r²SCAN+rVV10 relaxation, 5 runs (58 atoms): from 5 s (18 k-points, 2 steps) to 52 s (18 k-points, 15 steps) on 16 vCPUs, summing to 88 s.", "r²SCAN+rVV10 single point with band energies, 3 runs (58 atoms, 18 k-points): from 11 s (bands at 15 k-points) to 19 s (bands at 59 k-points) on 16 vCPUs, summing to 43 s.", "Together these used 42 vCPU-minutes."]}}